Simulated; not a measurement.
{"step": "SiBrCl2* → SiCl2* + Br*", "face": "C49-TiSi₂(021)", "about": "Part of a network of reactions for the thermal atomic layer deposition of TiSi2 on itself. The slab was cut from the crystal at rev-vdW-DF2's lattice (a = 3.537, b = 13.585, c = 3.572 Å), and is 8.6 Å thick, with its lowest 56% of atoms held and Si outermost. In rev-vdW-DF2 it had the lowest surface energy, by only 0.1%, of 34 endings of 9 low-index faces that aren't polar, each in its smallest cell, at chemical potentials midway between those of the film's equilibria with its two neighbouring solids. In rev-vdW-DF2's tests of this slab with Cl, CO and an adatom, a finer k-mesh than the energies' moved an energy of adsorption by up to 0.010 eV (0.7%), a wider cell (where the site was the same) by 0.01 eV (0.8%), and more held layers by 0.04 eV (3.3%), where the percentages are of those energies' mean size. By rev-vdW-DF2's static energies this ending would take up more Si even at the film's Si-poor limit, so a lone fragment here binds to a face that would probably be partly covered. The solid TiSi2 of a cycle's reactions is the usual form, against which this one's static energy is -0.015 eV an atom in rev-vdW-DF2. The film is taken to be this form of the crystal, though it may grow in another, or be amorphous.", "method": "Plane-wave PAW DFT in our DFT code. rev-vdW-DF2 made the structures and vibrations, from starts that learned potentials proposed, and r²SCAN+rVV10, optB88-vdW and RPBE are single points on those structures. optB88-vdW is close kin to rev-vdW-DF2, so their agreement shows little, and RPBE has no dispersion, so it binds large fragments too weakly. A star marks what is adsorbed. Each fragment is alone in its cell on a clean face, where a film that grows is crowded and rough. Energies are electronic, with no zero-point energy unless they say so. The slab is Ti30Si60, with its lowest 50 atoms held, in a cell of 1.36 nm² by 25 Å, with a dipole correction. Its k-mesh is 2×2 shifted for structures and 3×3 for energies, which are extrapolated from a Gaussian smearing of 0.2 eV. Each energy had a search for lower electronic states. rev-vdW-DF2's also tested for a magnet, and the other methods have spin only where it found one. Wavenumbers are with the slab held still, so by the reduced mass the stretch of a bond to one of its atoms is too low, by up to about half where that atom is much the lighter. Reactants and products are each at their lowest found, and apart, from runs that aren't among those timed here. Atoms count as bonded within 1.22 times the sum of their covalent radii plus 0.1 Å, and hollows of different stacking aren't told apart.", "search": "The learned potential PET-MAD began 18 scans and 40 guesses with the bonds half made, and refined the lowest, which it also tried at 24 other places. Another learned potential climbed from 32 copies of the lowest tops. DFT tried 2 of the lowest paths, and a lower one may exist. Moves between sites and conformers are taken to be faster than the step. One calculator jumped between all these structures, which is the likely cause of any warning on its trajectory's energy.", "known_errors": ["Against 15 barriers of small molecules on Ru, Rh, Ir and NiAl, derived from measurements (three are those of functionals that match molecular beams, one of them RPBE), the mean absolute error was 0.41 eV (46% of the mean size) in rev-vdW-DF2, 0.50 (55%) in r²SCAN+rVV10, 0.35 (39%) in optB88-vdW and 0.16 (18%) in RPBE. On average rev-vdW-DF2 put the 7 from the gas 0.56 eV (77%) too low, the 5 splittings on the surface 0.29 eV (31%) too low and the 3 recombinations 0.28 eV (22%) too high. In rev-vdW-DF2, 29 differences between them of over 0.2 eV (0.87 on average) were 58% off, and 86% had the right sign. So rev-vdW-DF2 missed our pass mark (0.2 eV and 25%, with differences under 50% off and 85% right in sign). RPBE met it. Trends between faces are barely tested. No measured case had a halogen, a precursor or a large ligand, or was on Mo or a silicide.", "A random 162 steps were searched again on PET-MAD alone, about three times as hard and from another seed. In rev-vdW-DF2 its top was over 0.1 eV lower (about 14% of a typical barrier) in 24, and that much higher in 11. Only 10 of the lower ones were converged saddles that lead to the products, and those were at most 0.5 eV lower.", "As a test of the program alone, VASP made r²SCAN+rVV10 single points on the same structures for 1099 steps of smaller fragments without spin. Its barriers differed from our DFT code's by a mean 0.004 eV (0.6% of their mean size), and by at most 0.03."], "outcome": "The top is a saddle that was converged on DFT's forces, with a negative curvature along its mode. DFT relaxations from its two sides gave the structures before and after it. Those could stop at 0.05 eV/Å, so either may be a shelf and no true minimum.", "top_above_the_reactants_eV": {"rev-vdW-DF2": 0.45, "r²SCAN+rVV10": 0.5, "optB88-vdW": 0.52, "RPBE": 0.61, "range": "0.16 eV, 31% of their mean size (0.07 eV without RPBE)"}, "reaction_energy_eV": {"rev-vdW-DF2": -0.71, "r²SCAN+rVV10": -0.77, "optB88-vdW": -0.6, "RPBE": -0.59, "range": "0.18 eV, 27% of their mean size (0.17 eV without RPBE)", "signs": "agree"}, "rates": {"about": "By transition-state theory, at kT/h over the highest in free energy of the top and the two sides, with no tunnelling, diffusion or count of equivalent paths. Where two fragments meet, a constant is per site, and is to be multiplied by both coverages. The adsorbate's atoms vibrate harmonically on a rigid slab, with imaginary modes and those under 50 cm⁻¹ raised to that, which understates the entropy of what is loosely bound.", "°C": [200, 300, 400], "forward": {"rev-vdW-DF2_zero_point_change_to_the_top_eV": -0.02, "rev-vdW-DF2_prefactor_over_the_top_at_300_°C_per_s": "8.6e+12", "log10_rate_constant_per_s": {"rev-vdW-DF2": [8.4, 9.2, 9.8], "r²SCAN+rVV10": [7.9, 8.8, 9.4], "optB88-vdW": [7.6, 8.6, 9.3], "RPBE": [6.7, 7.8, 8.6], "range": [1.7, 1.4, 1.2], "range_without_RPBE": [0.8, 0.6, 0.5]}}, "backward": {"rev-vdW-DF2_zero_point_change_to_the_top_eV": -0.01, "rev-vdW-DF2_prefactor_over_the_top_at_300_°C_per_s": "1.0e+13", "log10_rate_constant_per_s": {"rev-vdW-DF2": [0.8, 3.0, 4.5], "r²SCAN+rVV10": [-0.4, 2.0, 3.7], "optB88-vdW": [1.2, 3.3, 4.8], "RPBE": [0.4, 2.6, 4.2], "range": [1.6, 1.3, 1.1], "range_without_RPBE": [1.6, 1.3, 1.1]}}}, "in_rev-vdW-DF2": {"apart": {"SiBrCl2*": "Si to 1 Si", "Br*": "Br to 1 Si and 1 Ti", "SiCl2*": "Si to 2 Si"}, "along_the_path": {"before": {"eV_against_the_top_on_the_structures_mesh": -0.16, "parting_Si2–Br4_Å": 2.48, "bonded": "Si to 1 Si; Br to 1 Si and 1 Ti"}, "top": {"eV_against_the_top_on_the_structures_mesh": 0.0, "parting_Si2–Br4_Å": 3.43, "bonded": "Si to 1 Si; Br to 1 Si and 1 Ti"}, "after": {"eV_against_the_top_on_the_structures_mesh": -1.13, "parting_Si2–Br4_Å": 5.4, "bonded": "Si to 2 Si; Br to 1 Si and 1 Ti"}}, "at_the_top": {"bonds_to_the_slab_Å": {"Si2–Si(s)": [2.25], "Br4–Si(s)": [2.37], "Br4–Ti(s)": [2.76]}, "own_bonds_Å": {"Cl1–Si2": 2.05, "Si2–Cl3": 2.05}, "bader_charge_e": -0.86, "bader_charges_e": {"Cl1": -0.72, "Si2": 1.18, "Cl3": -0.71, "Br4": -0.6}, "work_function_eV": {"clean": 4.95, "with_it": 4.68}, "d_band_centre_of_the_bonded_atoms_when_clean_eV": 1.01, "largest_move_of_a_slab_atom_Å": 0.34, "wavenumbers_cm-1": "86i 26 33 42 65 84 92 118 161 237 535 545", "structure_Å": "Cl1 0.00 0.00 2.78; Si2 -0.78 -1.58 1.72; Cl3 -1.40 -2.98 3.10; Br4 2.35 -2.96 1.41; Si(s) -1.12 -1.71 -0.49; Ti(s) 3.32 -1.98 -0.98; Si(s) 1.49 -4.10 -0.50"}}, "run_times": ["a search for a fragment's poses with the learned potential PET-MAD (94 atoms): 417 s on 16 vCPUs (AMD EPYC).", "a search for a step's saddles with the learned potential PET-MAD (94 atoms): 619 s on 16 vCPUs (AMD EPYC).", "rev-vdW-DF2 search for a saddle and its ends in our DFT code, with the learned potential PET-MAD choosing the steps, 2 runs (94 atoms): 570 to 1,016 s each on 16 vCPUs (AMD EPYC, Intel Xeon).", "rev-vdW-DF2 relaxation of a slab in our DFT code (90 atoms): 52 s on 16 vCPUs (Intel Xeon).", "rev-vdW-DF2 single point on a slab in our DFT code, with a search for lower electronic states, 3 runs (90 to 94 atoms): 31 to 486 s each on 16 vCPUs (AMD EPYC, Intel Xeon).", "r²SCAN+rVV10 single point on a slab in our DFT code, with a search for lower electronic states, 2 runs (90 to 94 atoms): 119 to 269 s each on 16 vCPUs (AMD EPYC, Intel Xeon).", "optB88-vdW single point on a slab in our DFT code, with a search for lower electronic states, 2 runs (90 to 94 atoms): 33 to 79 s each on 16 vCPUs (AMD EPYC).", "RPBE single point on a slab in our DFT code, with a search for lower electronic states, 2 runs (90 to 94 atoms): 44 to 67 s each on 16 vCPUs (AMD EPYC, Intel Xeon).", "searches for saddles and their ends with a learned potential, and not DFT (94 atoms): 15 s on one shared H100.", "rev-vdW-DF2 force constants of an adsorbate by finite differences in our DFT code (94 atoms): 336 s on 16 vCPUs (AMD EPYC)."]}